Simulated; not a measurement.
{"material": "amorphous Al₅₉Si₂₆Zr₁₅ oxide", "nominal_atomic_percent": {"Al": 21.81, "O": 63.03, "Si": 9.61, "Zr": 5.55}, "how_its_cells_were_made": "The learned potential PET-MAD-S 1.6 cooled 6 melts of about 100 atoms (starting temperature 3600 to 4000 K) at 79 to 87 K/ps, with its pressure corrected to DFT's, to 45% of their starting temperature, and then to 300 K in a few ps. VASP, in r²SCAN+rVV10 without spin, then relaxed each glass's atoms and volume at 0 K. Springs kept the hot anions from pairing. So fast a quench leaves more disorder than a real glass has, and the composition may really crystallise or unmix.", "cell": "Number 5 of 6. One cell's values scatter about the glass's.", "atoms_in_the_cell": {"Al": 22, "O": 63, "Si": 9, "Zr": 6}, "structure": {"method": "A learned potential's quench, last relaxed in r²SCAN+rVV10 by our DFT code.", "cubic_cell_side_angstrom": 10.675, "positions_angstrom": {"Al": [[5.59, 9.75, 0.32], [2.44, 6.3, 0.18], [6.06, 6.68, 7.72], [2.21, 7.99, 5.21], [5.8, 1.18, 2.97], [7.29, 9.81, 3.98], [8.71, 1.02, 2.12], [1.08, 0.82, 10.06], [7.61, 7.57, 10.39], [10.65, 10.21, 4.08], [8.2, 4.56, 8.87], [3.52, 3.2, 3.24], [10.2, 4.12, 3.3], [5.87, 3.45, 8.03], [6.88, 9.51, 8.2], [9.34, 3.38, 6.17], [2.68, 6.23, 7.76], [6.62, 6.99, 2.37], [0.77, 4.14, 9.39], [3.91, 1.6, 0.78], [10.5, 8.49, 9.89], [8.87, 8.78, 1.62]], "O": [[5.84, 10.64, 4.15], [6.41, 5.1, 8.38], [8.75, 10.19, 4.92], [3.62, 8.89, 5.5], [8.67, 1.82, 6.57], [4.05, 9.18, 10.42], [2.47, 7.42, 1.49], [6.83, 7.86, 8.81], [7.45, 1.87, 2.95], [10.31, 0.84, 9.09], [10.32, 9.18, 2.48], [2.42, 7.28, 9.34], [6.19, 5.14, 1.61], [10.13, 1.08, 3.11], [3.15, 3.15, 4.98], [5.6, 9.61, 7.08], [0.4, 3.18, 6.12], [6.64, 10.47, 9.67], [3.66, 4.84, 2.44], [4.36, 7.25, 7.5], [5.19, 0.51, 1.37], [3.06, 9.42, 7.99], [4.67, 3.15, 0.68], [5.26, 2.85, 3.29], [2.74, 1.39, 7.25], [0.83, 1.16, 1.05], [8.57, 1.47, 0.49], [4.04, 5.62, 10.62], [1.65, 7.08, 6.57], [7.91, 10.1, 2.3], [7.37, 8.08, 3.86], [8.94, 3.8, 4.5], [8.88, 8.95, 10.5], [1.66, 2.67, 9.2], [2.49, 6.72, 3.99], [7.41, 2.9, 8.78], [0.89, 8.7, 4.42], [3.46, 4.77, 7.14], [0.05, 7.33, 0.54], [10.11, 7.79, 8.35], [1.2, 5.01, 0.19], [8.29, 5.98, 9.99], [4.97, 7.15, 2.93], [3.04, 0.97, 10.01], [1.31, 9.57, 9.94], [9.74, 4.03, 9.79], [7.25, 5.75, 3.85], [8.33, 7.05, 1.59], [0.07, 0.26, 5.97], [1.6, 0.61, 3.89], [6.38, 8.24, 0.87], [4.53, 5.31, 4.79], [0.96, 3.12, 3.18], [9.06, 4.75, 7.28], [0.01, 5.72, 2.74], [5.55, 3.41, 6.3], [9.34, 6.83, 5.33], [4.51, 2.69, 8.77], [8.94, 4.03, 1.97], [8.38, 10.22, 7.59], [6.86, 6.94, 6.23], [2.88, 1.93, 2.21], [1.1, 5.32, 8.17]], "Si": [[1.11, 1.57, 2.58], [2.79, 8.91, 9.5], [3.09, 2.02, 8.69], [9.13, 0.3, 6.33], [4.21, 8.86, 6.97], [4.72, 4.69, 1.03], [7.77, 6.88, 4.93], [3.93, 6.15, 3.53], [4.19, 4.14, 5.87]], "Zr": [[10.39, 6.44, 7.04], [0.91, 7.52, 2.61], [9.77, 5.48, 0.71], [8.39, 1.15, 9.33], [7.21, 3.88, 3.11], [1.58, 1.75, 5.7]]}}, "density": {"method": "The volume that VASP's r²SCAN+rVV10 gave after the learned potential's quench.", "known_error": "It was 4% from the measured density (root mean square) in 45 oxide glasses and dense films.", "g_per_cm3": 3.28}, "thermal_conductivity": {"method": "Calculated by the harmonic theory of Allen and Feldman, in r²SCAN+rVV10 without spin, by our plane-wave PAW DFT code. That relaxed the cell's atoms again at its volume, to 0.003 eV/Å, and found its force constants by perturbation theory, at 500 eV and Γ. They were interpolated to 4×4×4 wavevectors, with the long-ranged forces of the Born charges. A mode's diffusivity sums its couplings to the others by the heat flux, and we gave that sum's delta function a Gaussian's standard deviation of 1.5 meV, which is four spacings of the lower half of the modes. The modes have Bose–Einstein statistics, and the structure is frozen at every temperature. Anharmonicity, the long free paths of sound waves, any electrons' heat and a film's interfaces are left out.", "known_error": "It usually reads low, and it failed its check on films. For about 55 bulk oxide glasses at room temperature, it gave a median 0.8 of the measured value, and 0.65 to 1.1 for eight in ten. About a quarter of those were measured as diffusivities, which we multiplied by our own heat capacities. For 19 oxide and nitride films the median was 0.8 too, but that range was 0.5 to 1.6, and it predicted the changes between one laboratory's films no better than assuming none. In–Zn and In–Ga–Zn oxides read 0.45 to 0.75, and no oxide of Hf or Zr could be checked. Other temperatures are nearly unchecked, and the cold values can be much lower still, as Si₃N₄'s was at 100 K.", "at_300_k_w_per_m_k": 1.02, "along_x_y_and_z_at_300_k_w_per_m_k": [1.07, 0.925, 1.07], "by_temperature_w_per_m_k": {"100 K": 0.442, "150 K": 0.658, "200 K": 0.818, "250 K": 0.935, "300 K": 1.02, "400 K": 1.14, "500 K": 1.2, "600 K": 1.25}}, "dielectric_response": {"method": "Perturbation theory in r²SCAN+rVV10 by our DFT code, on a shifted 2×2×2 mesh, with the ions' part from the harmonic modes at Γ. One soft mode can dominate that part in a cell.", "known_error": "These weren't themselves checked against measurements. In 356 oxide cells both constants were a median 2% above those of a method in VASP, whose static constant erred by about 25% against measured oxides. That one was 1.6 to 1.8 times too high for five of nine films with much La or Zr, and only 0.4 to 0.6 of the four highest measured constants, those of Nb₂O₅, SrTa₂O₆, LaLuO₃ and a bismuth borate.", "electronic_dielectric_constant": 2.87, "static_dielectric_constant": 7.7, "mean_born_charges_e": {"Al": 2.79, "O": -1.86, "Si": 3.28, "Zr": 4.32}}, "run_times": ["r²SCAN+rVV10 relaxation, perturbation theory with a field and Allen–Feldman sums in our DFT code (100 atoms): 457 s on 16 vCPUs (AMD EPYC)."]}